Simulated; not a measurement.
{"formula": "Na3Si17", "space_group": "Fd-3m", "property": "relaxed structure and ground state", "method": {"name": "r²SCAN0", "program": "dft", "in_general": "The crystal is relaxed with density functional theory in a plane-wave PAW code, using r²SCAN0, a hybrid of r²SCAN with a quarter of exact exchange, with spin. DFT starts from a learned potential's guess (PET-MAD or PET-OMat) where that lies near the starting structure, and from the starting structure too where the guess goes far. A few collinear magnetic orders are tried wherever a moment survives, and the relaxation keeps the starting symmetry unless such an order lowers it. All this is at 0 K, for perfectly ordered crystals, without zero-point energy, spin–orbit coupling, a Hubbard U or long-range dispersion forces. Here r²SCAN relaxes each crystal first and searches its magnetic orders. r²SCAN0 then relaxes it again on a coarser k-mesh, and its energy is corrected to the usual mesh by the change that r²SCAN shows between the two. In HSE06, where we tested it, that leaves an error of about 2 meV per atom in an insulator, and up to 20 in a metal. Where both functionals give a crystal no moments and a gap of over 0.15 eV, and r²SCAN shows that the coarser mesh displaces its structure, that is corrected in the same way."}, "notes": ["r²SCAN0 began from r²SCAN's result, and ran on a coarser k-mesh. Its energy is corrected to the usual mesh by the change that r²SCAN shows between the two, which in a metal leaves it uncertain by 5 to 20 meV per atom."], "structure": {"origin_choice": 2, "cell": {"a": 14.652}, "sites": [["Na", "8a", 0.125, 0.125, 0.125], ["Na", "16d", 0.5, 0.5, 0.5], ["Si", "8b", 0.375, 0.375, 0.375], ["Si", "32e", 0.282, 0.282, 0.282], ["Si", "96g", 0.0672, 0.0672, 0.8712]], "relaxed_in": "r²SCAN0", "starting_structure": "a measured one from the Crystallography Open Database", "before_relaxation": {"space_group": "Fd-3m", "origin_choice": 2, "cell": {"a": 14.716}, "sites": [["Na", "8a", 0.125, 0.125, 0.125], ["Na", "16d", 0.5, 0.5, 0.5], ["Si", "8b", 0.375, 0.375, 0.375], ["Si", "32e", 0.282, 0.282, 0.282], ["Si", "96g", 0.0674, 0.0674, 0.8712]]}}, "values": {"volume_Å3_per_atom": 19.66, "density_g_per_cm3": 2.31, "formation_energy_eV_per_atom": 0.036, "band_gap_eV": 0.0, "magnetic_order": "none"}, "measured": ["Measured at an unlisted temperature: a = 14.716 Å (Stefanoski et al., Crystal Growth & Design, 2013; COD 4507227). The relaxed volume is 1.3% smaller. In the measured cell, the relaxed fractional coordinates put every atom within 0.01 Å of its measured place."], "notes_on_the_results": {"notes": ["Relaxed Na₃Si₁₇: space group Fd-3m, 40 atoms in the primitive cell, 19.66 Å³ per atom, 2.31 g/cm³", "Neighbours: Na1 has 28 Si (12 at 3.91 and 16 at 3.98 Å). Na2 has 20 Si (2 at 3.17, 6 at 3.26 and 12 at 3.36 Å). Si1 has 4 Si at 2.36 Å and 4 Na at 3.17 Å. Si2 has 4 Si at 2.36 Å and 3 Na at 3.26 Å. Si3 has 4 Si (2 at 2.35, 1 at 2.36 and 1 at 2.40 Å) and 2 Na at 3.36 Å [2 more Na at 3.91 to 3.98 Å].", "Formation energy: 0.036 eV per atom, from bcc Na (space group Im-3m) and Si (space group Fd-3m).", "Magnetism: no moments.", "r²SCAN had relaxed the crystal to 19.92 Å³ per atom.", "Band gap (r²SCAN0): none, so it is a metal."]}, "run_times": {"this_calculation": ["The learned potential PET-MAD, first guess at the structure, which DFT may not use (40 atoms): 10 s on 4 vCPUs (Intel Xeon).", "r²SCAN single point, 2 runs (40 atoms, 16 k-points): 12 s and 22 s (spin-polarised) on 4 vCPUs.", "r²SCAN single point, 3 runs (40 atoms): from 7 s (5×5×5 k-mesh) to 17 s (4×4×4 k-mesh, spin-polarised, light settings) on 16 vCPUs (AMD EPYC), summing to 32 s.", "r²SCAN relaxation, 2 runs (40 atoms): 9 s (4×4×4 k-mesh, 5 steps) and 14 s (5×5×5 k-mesh, 3 steps) on 16 vCPUs (AMD EPYC).", "r²SCAN0 relaxation (40 atoms, 16 k-points, 4 steps): 3.6 min on 16 vCPUs (AMD EPYC).", "Together these used 76 vCPU-minutes."]}}